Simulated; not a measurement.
{"material": "amorphous TiZrO₄ on 4H-SiC", "family": "amorphous insulators on GaN and silicon carbide", "design": {"channel": "4H-SiC", "host": "Zr", "guest": "Ti", "share": 0.5, "nitrogen": 0}, "what": "one periodic stack of amorphous TiZrO₄ and 4H-SiC(0001), with two interfaces", "formula": "Ti16Zr16C120H24O76Si120", "method": "Quenched from the melt with the learned potential PET-MAD, and partly relaxed in r²SCAN with the channel's inner planes held. The barriers use this stack's line-up, HSE06 edges for the channel, and dielectric-dependent PBE0 edges for the vibrating glass. The channel is two mirrored halves, whose backs are capped with hydrogen and face each other across a gap.", "check_against_measurements": {"summary": "Barriers for holes were compared with 18 photoemission values from three groups, mostly of simple oxides on GaN. A change of insulator within one group's values was 0.63 eV off, against 1.03 eV for predicting no change, but among the metal oxides alone it was hardly better than predicting no change. Barriers for electrons failed the same check (1.6 eV off, no better than no change), and oxynitrides, the interface's own dipole and the other properties are unchecked.", "properties": {"barrier for holes": {"bar": "missed, with an error in a change of 0.63 eV, where 0.5 was allowed and predicting no change gives 1.03", "least_change_taken_as_resolved": "0.65 eV"}}, "failed": {"barrier for electrons": "an error in a change of 1.63 eV, against a bar of 0.50 and 1.60 for predicting no change"}}, "caveats": ["The hybrid's gaps of these glasses can miss those of real films by about 2 eV either way. Silica's is 9.9 eV against a measured 8.9 (Afanas'ev and Stesmans, 2000), and MgO's barriers on GaN are 2.3 eV for holes and 0.1 for electrons, against a measured 1.2 and 2.8 (Supardan and colleagues, 2019)."], "caution": "Some of these results are doubtful; see the notes after them.", "quench_ps": 13.8, "barriers_ev": {"electrons": -0.236, "holes": 2.135}, "r2scan_gap_at_one_k_point_ev": 1.779, "largest_force_left_ev_angstrom": 0.157, "structure_from_learned_potential": {"lattice_angstrom": [[9.228, 5.328, 0.0], [-9.228, 5.328, 0.0], [0.0, 0.0, 44.282]], "sites_fractional": [["Si", 0.0099, 0.5108, 0.6217], ["Si", 0.1696, 0.8385, 0.6184], ["Si", 0.0042, 0.0091, 0.6184], ["Si", 0.1688, 0.3396, 0.6194], ["Si", 0.3372, 0.6717, 0.6189], ["Si", 0.3368, 0.1715, 0.6179], ["Si", 0.5012, 0.5064, 0.6203], ["Si", 0.6705, 0.8421, 0.6185], ["Si", 0.5031, 0.0059, 0.619], ["Si", 0.6691, 0.3397, 0.6185], ["Si", 0.8341, 0.6792, 0.6206], ["Si", 0.8363, 0.1746, 0.6182], ["C", 0.1711, 0.6732, 0.6047], ["C", 0.3366, 0.0046, 0.6043], ["C", 0.1706, 0.1734, 0.6046], ["C", 0.3355, 0.5038, 0.605], ["C", 0.5031, 0.8396, 0.6049], ["C", 0.5023, 0.3402, 0.6049], ["C", 0.6665, 0.672, 0.6051], ["C", 0.8375, 0.0071, 0.6043], ["C", 0.6688, 0.1723, 0.6044], ["C", 0.8387, 0.5097, 0.6075], ["C", 0.0023, 0.8402, 0.605], ["C", 0.0034, 0.3415, 0.605], ["Si", 0.1671, 0.6673, 0.5623], ["Si", 0.3339, 0.0004, 0.5619], ["Si", 0.1671, 0.1678, 0.562], ["Si", 0.3336, 0.5003, 0.5623], ["Si", 0.5003, 0.8344, 0.5622], ["Si", 0.5002, 0.3348, 0.5622], ["Si", 0.6663, 0.6672, 0.5624], ["Si", 0.8341, 0.001, 0.5619], ["Si", 0.6669, 0.1675, 0.562], ["Si", 0.8348, 0.5021, 0.5633], ["Si", 1.0, 0.8342, 0.5622], ["Si", 0.0007, 0.3353, 0.5624], ["C", 0.1667, 0.5, 0.5479], ["C", 0.3333, 0.8333, 0.5479], ["C", 0.1667, 1.0, 0.5479], ["C", 0.3333, 0.3333, 0.5479], ["C", 0.5, 0.6667, 0.5479], ["C", 0.5, 0.1667, 0.5479], ["C", 0.6667, 0.5, 0.5479], ["C", 0.8333, 0.8333, 0.5479], ["C", 0.6667, 1.0, 0.5479], ["C", 0.8333, 0.3333, 0.5479], ["C", 0.0, 0.6667, 0.5479], ["C", 0.0, 0.1667, 0.5479], ["Si", 0.1667, 0.5, 0.5051], ["Si", 0.3333, 0.8333, 0.5051], ["Si", 0.1667, 1.0, 0.5051], ["Si", 0.3333, 0.3333, 0.5051], ["Si", 0.5, 0.6667, 0.5051], ["Si", 0.5, 0.1667, 0.5051], ["Si", 0.6667, 0.5, 0.5051], ["Si", 0.8333, 0.8333, 0.5051], ["Si", 0.6667, 1.0, 0.5051], ["Si", 0.8333, 0.3333, 0.5051], ["Si", 0.0, 0.6667, 0.5051], ["Si", 0.0, 0.1667, 0.5051], ["C", 0.1667, 0.6667, 0.4909], ["C", 0.3333, 0.0, 0.4909], ["C", 0.1667, 0.1667, 0.4909], ["C", 0.3333, 0.5, 0.4909], ["C", 0.5, 0.8333, 0.4909], ["C", 0.5, 0.3333, 0.4909], ["C", 0.6667, 0.6667, 0.4909], ["C", 0.8333, 0.0, 0.4909], ["C", 0.6667, 0.1667, 0.4909], ["C", 0.8333, 0.5, 0.4909], ["C", 0.0, 0.8333, 0.4909], ["C", 0.0, 0.3333, 0.4909], ["Si", 0.1667, 0.6667, 0.4483], ["Si", 0.3333, 0.0, 0.4483], ["Si", 0.1667, 0.1667, 0.4483], ["Si", 0.3333, 0.5, 0.4483], ["Si", 0.5, 0.8333, 0.4483], ["Si", 0.5, 0.3333, 0.4483], ["Si", 0.6667, 0.6667, 0.4483], ["Si", 0.8333, 0.0, 0.4483], ["Si", 0.6667, 0.1667, 0.4483], ["Si", 0.8333, 0.5, 0.4483], ["Si", 0.0, 0.8333, 0.4483], ["Si", 0.0, 0.3333, 0.4483], ["C", 1.0, 0.5, 0.4342], ["C", 0.1667, 0.8333, 0.4342], ["C", 0.0, 0.0, 0.4342], ["C", 0.1667, 0.3333, 0.4342], ["C", 0.3333, 0.6667, 0.4342], ["C", 0.3333, 0.1667, 0.4342], ["C", 0.5, 0.5, 0.4342], ["C", 0.6667, 0.8333, 0.4342], ["C", 0.5, 1.0, 0.4342], ["C", 0.6667, 0.3333, 0.4342], ["C", 0.8333, 0.6667, 0.4342], ["C", 0.8333, 0.1667, 0.4342], ["Si", 1.0, 0.5, 0.3914], ["Si", 0.1667, 0.8333, 0.3914], ["Si", 0.0, 0.0, 0.3914], ["Si", 0.1667, 0.3333, 0.3914], ["Si", 0.3333, 0.6667, 0.3914], ["Si", 0.3333, 0.1667, 0.3914], ["Si", 0.5, 0.5, 0.3914], ["Si", 0.6667, 0.8333, 0.3914], ["Si", 0.5, 1.0, 0.3914], ["Si", 0.6667, 0.3333, 0.3914], ["Si", 0.8333, 0.6667, 0.3914], ["Si", 0.8333, 0.1667, 0.3914], ["C", 0.1667, 0.6667, 0.3772], ["C", 0.3333, 0.0, 0.3772], ["C", 0.1667, 0.1667, 0.3772], ["C", 0.3333, 0.5, 0.3772], ["C", 0.5, 0.8333, 0.3772], ["C", 0.5, 0.3333, 0.3772], ["C", 0.6667, 0.6667, 0.3772], ["C", 0.8333, 0.0, 0.3772], ["C", 0.6667, 0.1667, 0.3772], ["C", 0.8333, 0.5, 0.3772], ["C", 0.0, 0.8333, 0.3772], ["C", 0.0, 0.3333, 0.3772], ["H", 0.1667, 0.6667, 0.353], ["H", 0.3333, 0.0, 0.353], ["H", 0.1667, 0.1667, 0.353], ["H", 0.3333, 0.5, 0.353], ["H", 0.5, 0.8333, 0.353], ["H", 0.5, 0.3333, 0.353], ["H", 0.6667, 0.6667, 0.353], ["H", 0.8333, 0.0, 0.353], ["H", 0.6667, 0.1667, 0.353], ["H", 0.8333, 0.5, 0.353], ["H", 0.0, 0.8333, 0.353], ["H", 0.0, 0.3333, 0.353], ["Si", 0.9951, 0.4979, 1.0], ["Si", 0.1615, 0.8328, 0.9975], ["Si", 0.9965, 0.0027, 0.9989], ["Si", 0.167, 0.3341, 0.9997], ["Si", 0.3284, 0.664, 0.9996], ["Si", 0.3304, 0.168, 1.0], ["Si", 0.499, 0.502, 0.0004], ["Si", 0.666, 0.8336, 0.9996], ["Si", 0.4983, 0.0027, 0.9993], ["Si", 0.6648, 0.3345, 0.0024], ["Si", 0.8285, 0.6625, 0.0002], ["Si", 0.83, 0.1633, 0.9985], ["C", 0.1624, 0.6669, 0.013], ["C", 0.3294, 0.9992, 0.013], ["C", 0.1648, 0.1666, 0.0141], ["C", 0.3317, 0.5001, 0.0147], ["C", 0.4971, 0.834, 0.0128], ["C", 0.4969, 0.3336, 0.0146], ["C", 0.6652, 0.667, 0.0143], ["C", 0.8311, 0.9998, 0.0145], ["C", 0.6653, 0.1665, 0.0142], ["C", 0.8318, 0.4994, 0.0155], ["C", 0.9965, 0.8334, 0.0126], ["C", 0.9982, 0.3323, 0.0129], ["Si", 0.1658, 0.6669, 0.0563], ["Si", 0.3323, 0.9995, 0.0563], ["Si", 0.1663, 0.1666, 0.0567], ["Si", 0.333, 0.5, 0.0569], ["Si", 0.4996, 0.8336, 0.0562], ["Si", 0.4991, 0.3333, 0.0571], ["Si", 0.6666, 0.667, 0.0568], ["Si", 0.8331, 0.0, 0.0566], ["Si", 0.6667, 0.1662, 0.0568], ["Si", 0.8334, 0.5001, 0.0574], ["Si", 0.9995, 0.8335, 0.0561], ["Si", 0.9996, 0.333, 0.0563], ["C", 0.1667, 0.5, 0.071], ["C", 0.3333, 0.8333, 0.071], ["C", 0.1667, 1.0, 0.071], ["C", 0.3333, 0.3333, 0.071], ["C", 0.5, 0.6667, 0.071], ["C", 0.5, 0.1667, 0.071], ["C", 0.6667, 0.5, 0.071], ["C", 0.8333, 0.8333, 0.071], ["C", 0.6667, 1.0, 0.071], ["C", 0.8333, 0.3333, 0.071], ["C", 0.0, 0.6667, 0.071], ["C", 0.0, 0.1667, 0.071], ["Si", 0.1667, 0.5, 0.1137], ["Si", 0.3333, 0.8333, 0.1137], ["Si", 0.1667, 1.0, 0.1137], ["Si", 0.3333, 0.3333, 0.1137], ["Si", 0.5, 0.6667, 0.1137], ["Si", 0.5, 0.1667, 0.1137], ["Si", 0.6667, 0.5, 0.1137], ["Si", 0.8333, 0.8333, 0.1137], ["Si", 0.6667, 1.0, 0.1137], ["Si", 0.8333, 0.3333, 0.1137], ["Si", 0.0, 0.6667, 0.1137], ["Si", 0.0, 0.1667, 0.1137], ["C", 0.1667, 0.6667, 0.128], ["C", 0.3333, 0.0, 0.128], ["C", 0.1667, 0.1667, 0.128], ["C", 0.3333, 0.5, 0.128], ["C", 0.5, 0.8333, 0.128], ["C", 0.5, 0.3333, 0.128], ["C", 0.6667, 0.6667, 0.128], ["C", 0.8333, 0.0, 0.128], ["C", 0.6667, 0.1667, 0.128], ["C", 0.8333, 0.5, 0.128], ["C", 0.0, 0.8333, 0.128], ["C", 0.0, 0.3333, 0.128], ["Si", 0.1667, 0.6667, 0.1706], ["Si", 0.3333, 0.0, 0.1706], ["Si", 0.1667, 0.1667, 0.1706], ["Si", 0.3333, 0.5, 0.1706], ["Si", 0.5, 0.8333, 0.1706], ["Si", 0.5, 0.3333, 0.1706], ["Si", 0.6667, 0.6667, 0.1706], ["Si", 0.8333, 0.0, 0.1706], ["Si", 0.6667, 0.1667, 0.1706], ["Si", 0.8333, 0.5, 0.1706], ["Si", 0.0, 0.8333, 0.1706], ["Si", 0.0, 0.3333, 0.1706], ["C", 1.0, 0.5, 0.1847], ["C", 0.1667, 0.8333, 0.1847], ["C", 0.0, 0.0, 0.1847], ["C", 0.1667, 0.3333, 0.1847], ["C", 0.3333, 0.6667, 0.1847], ["C", 0.3333, 0.1667, 0.1847], ["C", 0.5, 0.5, 0.1847], ["C", 0.6667, 0.8333, 0.1847], ["C", 0.5, 1.0, 0.1847], ["C", 0.6667, 0.3333, 0.1847], ["C", 0.8333, 0.6667, 0.1847], ["C", 0.8333, 0.1667, 0.1847], ["Si", 1.0, 0.5, 0.2274], ["Si", 0.1667, 0.8333, 0.2274], ["Si", 0.0, 0.0, 0.2274], ["Si", 0.1667, 0.3333, 0.2274], ["Si", 0.3333, 0.6667, 0.2274], ["Si", 0.3333, 0.1667, 0.2274], ["Si", 0.5, 0.5, 0.2274], ["Si", 0.6667, 0.8333, 0.2274], ["Si", 0.5, 1.0, 0.2274], ["Si", 0.6667, 0.3333, 0.2274], ["Si", 0.8333, 0.6667, 0.2274], ["Si", 0.8333, 0.1667, 0.2274], ["C", 0.1667, 0.6667, 0.2417], ["C", 0.3333, 0.0, 0.2417], ["C", 0.1667, 0.1667, 0.2417], ["C", 0.3333, 0.5, 0.2417], ["C", 0.5, 0.8333, 0.2417], ["C", 0.5, 0.3333, 0.2417], ["C", 0.6667, 0.6667, 0.2417], ["C", 0.8333, 0.0, 0.2417], ["C", 0.6667, 0.1667, 0.2417], ["C", 0.8333, 0.5, 0.2417], ["C", 0.0, 0.8333, 0.2417], ["C", 0.0, 0.3333, 0.2417], ["H", 0.1667, 0.6667, 0.2658], ["H", 0.3333, 0.0, 0.2658], ["H", 0.1667, 0.1667, 0.2658], ["H", 0.3333, 0.5, 0.2658], ["H", 0.5, 0.8333, 0.2658], ["H", 0.5, 0.3333, 0.2658], ["H", 0.6667, 0.6667, 0.2658], ["H", 0.8333, 0.0, 0.2658], ["H", 0.6667, 0.1667, 0.2658], ["H", 0.8333, 0.5, 0.2658], ["H", 0.0, 0.8333, 0.2658], ["H", 0.0, 0.3333, 0.2658], ["O", 0.5042, 0.1771, 0.7628], ["O", 0.1674, 0.0244, 0.9136], ["O", 0.7088, 0.6092, 0.713], ["Zr", 0.9912, 0.2011, 0.6842], ["O", 0.22, 0.2176, 0.7744], ["O", 0.8256, 0.7119, 0.6565], ["O", 0.6208, 0.2878, 0.8505], ["O", 0.1533, 0.8314, 0.9602], ["O", 0.4754, 0.4297, 0.7528], ["O", 0.0356, 0.8538, 0.8697], ["O", 0.0533, 0.9329, 0.8115], ["Zr", 0.1625, 0.992, 0.6824], ["O", 0.768, 0.3795, 0.7418], ["O", 0.8483, 0.2665, 0.8525], ["Zr", 0.9841, 0.4601, 0.7527], ["O", 0.9353, 0.6457, 0.9114], ["Ti", 0.7859, 0.8034, 0.6882], ["Ti", 0.6703, 0.1987, 0.8793], ["O", 0.3375, 0.1594, 0.6552], ["O", 0.6617, 0.4174, 0.8015], ["O", 0.9809, 0.8459, 0.7072], ["O", 0.8236, 0.9956, 0.7021], ["Ti", 0.8641, 0.7086, 0.8773], ["O", 0.9573, 0.1214, 0.802], ["Zr", 0.5871, 0.9308, 0.6916], ["Zr", 0.0122, 0.1544, 0.7564], ["O", 0.8614, 0.2075, 0.7484], ["O", 0.7267, 0.6961, 0.8435], ["O", 0.71, 0.3282, 0.9119], ["Zr", 0.7995, 0.9871, 0.9326], ["O", 0.9703, 0.489, 0.9625], ["O", 0.6993, 0.6698, 0.7859], ["Ti", 0.6069, 0.5469, 0.8173], ["O", 0.8366, 0.8454, 0.9016], ["O", 0.6629, 0.3407, 0.9651], ["Zr", 0.5182, 0.1537, 0.8123], ["O", 0.924, 0.6505, 0.7587], ["O", 0.3744, 0.8039, 0.7048], ["Zr", 0.3403, 0.8431, 0.7479], ["O", 0.7259, 0.198, 0.7977], ["Ti", 0.1259, 0.8339, 0.9189], ["O", 0.1239, 0.3879, 0.7667], ["Zr", 0.5053, 0.1786, 0.9369], ["O", 0.6746, 0.8373, 0.9629], ["O", 0.9143, 0.9275, 0.7617], ["O", 0.8538, 0.9886, 0.8501], ["Ti", 0.1646, 0.126, 0.816], ["O", 0.4052, 0.9393, 0.7961], ["O", 0.1676, 0.8488, 0.6553], ["Zr", 0.3704, 0.5311, 0.9354], ["O", 0.0169, 0.0267, 0.6562], ["O", 0.8407, 0.1771, 0.655], ["Ti", 0.1681, 0.1832, 0.934], ["O", 0.5006, 0.5086, 0.9635], ["O", 0.9595, 0.4769, 0.7978], ["Zr", 0.202, 0.5796, 0.6902], ["O", 0.3459, 0.0554, 0.7071], ["O", 0.1359, 0.1491, 0.7166], ["O", 0.5092, 0.0144, 0.6564], ["O", 0.6383, 0.1529, 0.7044], ["Ti", 0.7912, 0.1084, 0.8264], ["Ti", 0.8248, 0.4139, 0.8269], ["Ti", 0.0025, 0.0196, 0.8784], ["O", 0.0374, 0.3795, 0.7086], ["O", 0.0412, 0.5293, 0.658], ["O", 0.9993, 0.0219, 0.9622], ["O", 0.5882, 0.0331, 0.8447], ["O", 0.5669, 0.9629, 0.7429], ["O", 0.3164, 0.6447, 0.9633], ["O", 0.4623, 0.6952, 0.9065], ["Ti", 0.5053, 0.5294, 0.6988], ["O", 0.3802, 0.7032, 0.7758], ["Ti", 0.6704, 0.163, 0.7467], ["O", 0.3047, 0.3357, 0.9139], ["Ti", 0.0113, 0.8373, 0.7479], ["O", 0.4039, 0.7533, 0.8467], ["O", 0.3382, 0.5136, 0.7161], ["Zr", 0.7009, 0.5165, 0.7529], ["O", 0.6735, 0.9132, 0.8043], ["O", 0.82, 0.1461, 0.9621], ["O", 0.3355, 0.1757, 0.9621], ["O", 0.1817, 0.3356, 0.9626], ["Ti", 0.8339, 0.498, 0.9407], ["Ti", 0.5165, 0.1985, 0.681], ["O", 0.8168, 0.6316, 0.9636], ["O", 0.3501, 0.1731, 0.8201], ["Zr", 0.3478, 0.197, 0.7405], ["Zr", 0.463, 0.8609, 0.8867], ["O", 0.1599, 0.3345, 0.6565], ["O", 0.6496, 0.3259, 0.6552], ["O", 0.6792, 0.8602, 0.6553], ["O", 0.4854, 0.3274, 0.7046], ["O", 0.865, 0.5572, 0.8519], ["O", 0.4998, 0.5098, 0.6578], ["O", 0.9996, 0.1365, 0.91], ["O", 0.2647, 0.8126, 0.9034], ["O", 0.4254, 0.508, 0.8102], ["Zr", 0.8405, 0.8688, 0.8095], ["Zr", 0.3366, 0.495, 0.7681], ["O", 0.6761, 0.018, 0.9015], ["O", 0.4813, 0.0851, 0.8967], ["O", 0.1531, 0.6438, 0.7338], ["O", 0.2062, 0.9375, 0.7536], ["O", 0.5, 0.0262, 0.9622], ["Ti", 0.475, 0.8281, 0.811], ["O", 0.5919, 0.7378, 0.7023], ["O", 0.3416, 0.6666, 0.6553], ["O", 0.138, 0.1618, 0.8546]]}, "structure_after_r2scan": {"lattice_angstrom": [[9.228, 5.328, 0.0], [-9.228, 5.328, 0.0], [0.0, 0.0, 44.282]], "sites_fractional": [["Si", 0.0087, 0.5071, 0.6215], ["Si", 0.1687, 0.8347, 0.618], ["Si", 0.0037, 0.0052, 0.6181], ["Si", 0.1673, 0.3356, 0.6198], ["Si", 0.3366, 0.6676, 0.6188], ["Si", 0.3368, 0.1679, 0.6184], ["Si", 0.5, 0.5011, 0.6195], ["Si", 0.6693, 0.8375, 0.6183], ["Si", 0.5016, 0.0013, 0.6187], ["Si", 0.6678, 0.3346, 0.619], ["Si", 0.8329, 0.6742, 0.62], ["Si", 0.8353, 0.17, 0.6182], ["C", 0.1705, 0.6697, 0.6047], ["C", 0.3358, 0.0015, 0.6043], ["C", 0.1706, 0.1706, 0.605], ["C", 0.3341, 0.4998, 0.605], ["C", 0.5021, 0.8357, 0.6048], ["C", 0.5021, 0.336, 0.605], ["C", 0.6655, 0.6682, 0.605], ["C", 0.8365, 0.0032, 0.6044], ["C", 0.6682, 0.1686, 0.6046], ["C", 0.8371, 0.5051, 0.6077], ["C", 0.0013, 0.8364, 0.6048], ["C", 0.0021, 0.3377, 0.6053], ["Si", 0.1672, 0.6668, 0.5622], ["Si", 0.3339, 0.0, 0.5619], ["Si", 0.1675, 0.1676, 0.5621], ["Si", 0.3332, 0.4995, 0.5623], ["Si", 0.5001, 0.8337, 0.5621], ["Si", 0.5001, 0.3338, 0.5622], ["Si", 0.6661, 0.6666, 0.5622], ["Si", 0.834, 0.0004, 0.5619], ["Si", 0.6668, 0.1668, 0.5621], ["Si", 0.8344, 0.5011, 0.5632], ["Si", 0.9998, 0.8336, 0.5621], ["Si", 0.0006, 0.3346, 0.5625], ["C", 0.1667, 0.5, 0.5479], ["C", 0.3333, 0.8333, 0.5479], ["C", 0.1667, 1.0, 0.5479], ["C", 0.3333, 0.3333, 0.5479], ["C", 0.5, 0.6667, 0.5479], ["C", 0.5, 0.1667, 0.5479], ["C", 0.6667, 0.5, 0.5479], ["C", 0.8333, 0.8333, 0.5479], ["C", 0.6667, 1.0, 0.5479], ["C", 0.8333, 0.3333, 0.5479], ["C", 0.0, 0.6667, 0.5479], ["C", 0.0, 0.1667, 0.5479], ["Si", 0.1667, 0.5, 0.5051], ["Si", 0.3333, 0.8333, 0.5051], ["Si", 0.1667, 1.0, 0.5051], ["Si", 0.3333, 0.3333, 0.5051], ["Si", 0.5, 0.6667, 0.5051], ["Si", 0.5, 0.1667, 0.5051], ["Si", 0.6667, 0.5, 0.5051], ["Si", 0.8333, 0.8333, 0.5051], ["Si", 0.6667, 1.0, 0.5051], ["Si", 0.8333, 0.3333, 0.5051], ["Si", 0.0, 0.6667, 0.5051], ["Si", 0.0, 0.1667, 0.5051], ["C", 0.1667, 0.6667, 0.4909], ["C", 0.3333, 0.0, 0.4909], ["C", 0.1667, 0.1667, 0.4909], ["C", 0.3333, 0.5, 0.4909], ["C", 0.5, 0.8333, 0.4909], ["C", 0.5, 0.3333, 0.4909], ["C", 0.6667, 0.6667, 0.4909], ["C", 0.8333, 0.0, 0.4909], ["C", 0.6667, 0.1667, 0.4909], ["C", 0.8333, 0.5, 0.4909], ["C", 0.0, 0.8333, 0.4909], ["C", 0.0, 0.3333, 0.4909], ["Si", 0.1667, 0.6667, 0.4483], ["Si", 0.3333, 0.0, 0.4483], ["Si", 0.1667, 0.1667, 0.4483], ["Si", 0.3333, 0.5, 0.4483], ["Si", 0.5, 0.8333, 0.4483], ["Si", 0.5, 0.3333, 0.4483], ["Si", 0.6667, 0.6667, 0.4483], ["Si", 0.8333, 0.0, 0.4483], ["Si", 0.6667, 0.1667, 0.4483], ["Si", 0.8333, 0.5, 0.4483], ["Si", 0.0, 0.8333, 0.4483], ["Si", 0.0, 0.3333, 0.4483], ["C", 1.0, 0.5, 0.4342], ["C", 0.1667, 0.8333, 0.4342], ["C", 0.0, 0.0, 0.4342], ["C", 0.1667, 0.3333, 0.4342], ["C", 0.3333, 0.6667, 0.4342], ["C", 0.3333, 0.1667, 0.4342], ["C", 0.5, 0.5, 0.4342], ["C", 0.6667, 0.8333, 0.4342], ["C", 0.5, 1.0, 0.4342], ["C", 0.6667, 0.3333, 0.4342], ["C", 0.8333, 0.6667, 0.4342], ["C", 0.8333, 0.1667, 0.4342], ["Si", 1.0, 0.5, 0.3914], ["Si", 0.1667, 0.8333, 0.3914], ["Si", 0.0, 0.0, 0.3914], ["Si", 0.1667, 0.3333, 0.3914], ["Si", 0.3333, 0.6667, 0.3914], ["Si", 0.3333, 0.1667, 0.3914], ["Si", 0.5, 0.5, 0.3914], ["Si", 0.6667, 0.8333, 0.3914], ["Si", 0.5, 1.0, 0.3914], ["Si", 0.6667, 0.3333, 0.3914], ["Si", 0.8333, 0.6667, 0.3914], ["Si", 0.8333, 0.1667, 0.3914], ["C", 0.1667, 0.6667, 0.3772], ["C", 0.3333, 0.0, 0.3772], ["C", 0.1667, 0.1667, 0.3772], ["C", 0.3333, 0.5, 0.3772], ["C", 0.5, 0.8333, 0.3772], ["C", 0.5, 0.3333, 0.3772], ["C", 0.6667, 0.6667, 0.3772], ["C", 0.8333, 0.0, 0.3772], ["C", 0.6667, 0.1667, 0.3772], ["C", 0.8333, 0.5, 0.3772], ["C", 0.0, 0.8333, 0.3772], ["C", 0.0, 0.3333, 0.3772], ["H", 0.1667, 0.6667, 0.353], ["H", 0.3333, 0.0, 0.353], ["H", 0.1667, 0.1667, 0.353], ["H", 0.3333, 0.5, 0.353], ["H", 0.5, 0.8333, 0.353], ["H", 0.5, 0.3333, 0.353], ["H", 0.6667, 0.6667, 0.353], ["H", 0.8333, 0.0, 0.353], ["H", 0.6667, 0.1667, 0.353], ["H", 0.8333, 0.5, 0.353], ["H", 0.0, 0.8333, 0.353], ["H", 0.0, 0.3333, 0.353], ["Si", 0.9954, 0.4949, 0.0004], ["Si", 0.1615, 0.8296, 0.9978], ["Si", 0.9965, 0.9994, 0.9992], ["Si", 0.1667, 0.3311, 0.9998], ["Si", 0.3283, 0.6611, 0.9994], ["Si", 0.3303, 0.1647, 0.0001], ["Si", 0.499, 0.4993, 0.0005], ["Si", 0.6659, 0.8303, 0.9998], ["Si", 0.498, 0.9995, 0.9996], ["Si", 0.6642, 0.3314, 0.0025], ["Si", 0.8283, 0.6593, 0.0001], ["Si", 0.8297, 0.1602, 0.9986], ["C", 0.1627, 0.6642, 0.013], ["C", 0.3292, 0.9964, 0.0131], ["C", 0.1648, 0.1641, 0.014], ["C", 0.3316, 0.4976, 0.0146], ["C", 0.4971, 0.8311, 0.0127], ["C", 0.4967, 0.331, 0.0144], ["C", 0.6653, 0.6642, 0.0143], ["C", 0.831, 0.9971, 0.0145], ["C", 0.6654, 0.1642, 0.0141], ["C", 0.8316, 0.4967, 0.0154], ["C", 0.9962, 0.8305, 0.0125], ["C", 0.998, 0.3293, 0.0129], ["Si", 0.1658, 0.6664, 0.0563], ["Si", 0.3321, 0.999, 0.0563], ["Si", 0.1664, 0.1662, 0.0567], ["Si", 0.333, 0.4995, 0.0569], ["Si", 0.4995, 0.8331, 0.0562], ["Si", 0.4989, 0.3329, 0.0571], ["Si", 0.6667, 0.6665, 0.0568], ["Si", 0.833, 0.9995, 0.0567], ["Si", 0.6667, 0.1659, 0.0568], ["Si", 0.8333, 0.4996, 0.0574], ["Si", 0.9992, 0.8329, 0.0561], ["Si", 0.9996, 0.3324, 0.0563], ["C", 0.1667, 0.5, 0.071], ["C", 0.3333, 0.8333, 0.071], ["C", 0.1667, 1.0, 0.071], ["C", 0.3333, 0.3333, 0.071], ["C", 0.5, 0.6667, 0.071], ["C", 0.5, 0.1667, 0.071], ["C", 0.6667, 0.5, 0.071], ["C", 0.8333, 0.8333, 0.071], ["C", 0.6667, 1.0, 0.071], ["C", 0.8333, 0.3333, 0.071], ["C", 0.0, 0.6667, 0.071], ["C", 0.0, 0.1667, 0.071], ["Si", 0.1667, 0.5, 0.1137], ["Si", 0.3333, 0.8333, 0.1137], ["Si", 0.1667, 1.0, 0.1137], ["Si", 0.3333, 0.3333, 0.1137], ["Si", 0.5, 0.6667, 0.1137], ["Si", 0.5, 0.1667, 0.1137], ["Si", 0.6667, 0.5, 0.1137], ["Si", 0.8333, 0.8333, 0.1137], ["Si", 0.6667, 1.0, 0.1137], ["Si", 0.8333, 0.3333, 0.1137], ["Si", 0.0, 0.6667, 0.1137], ["Si", 0.0, 0.1667, 0.1137], ["C", 0.1667, 0.6667, 0.128], ["C", 0.3333, 0.0, 0.128], ["C", 0.1667, 0.1667, 0.128], ["C", 0.3333, 0.5, 0.128], ["C", 0.5, 0.8333, 0.128], ["C", 0.5, 0.3333, 0.128], ["C", 0.6667, 0.6667, 0.128], ["C", 0.8333, 0.0, 0.128], ["C", 0.6667, 0.1667, 0.128], ["C", 0.8333, 0.5, 0.128], ["C", 0.0, 0.8333, 0.128], ["C", 0.0, 0.3333, 0.128], ["Si", 0.1667, 0.6667, 0.1706], ["Si", 0.3333, 0.0, 0.1706], ["Si", 0.1667, 0.1667, 0.1706], ["Si", 0.3333, 0.5, 0.1706], ["Si", 0.5, 0.8333, 0.1706], ["Si", 0.5, 0.3333, 0.1706], ["Si", 0.6667, 0.6667, 0.1706], ["Si", 0.8333, 0.0, 0.1706], ["Si", 0.6667, 0.1667, 0.1706], ["Si", 0.8333, 0.5, 0.1706], ["Si", 0.0, 0.8333, 0.1706], ["Si", 0.0, 0.3333, 0.1706], ["C", 1.0, 0.5, 0.1847], ["C", 0.1667, 0.8333, 0.1847], ["C", 0.0, 0.0, 0.1847], ["C", 0.1667, 0.3333, 0.1847], ["C", 0.3333, 0.6667, 0.1847], ["C", 0.3333, 0.1667, 0.1847], ["C", 0.5, 0.5, 0.1847], ["C", 0.6667, 0.8333, 0.1847], ["C", 0.5, 1.0, 0.1847], ["C", 0.6667, 0.3333, 0.1847], ["C", 0.8333, 0.6667, 0.1847], ["C", 0.8333, 0.1667, 0.1847], ["Si", 1.0, 0.5, 0.2274], ["Si", 0.1667, 0.8333, 0.2274], ["Si", 0.0, 0.0, 0.2274], ["Si", 0.1667, 0.3333, 0.2274], ["Si", 0.3333, 0.6667, 0.2274], ["Si", 0.3333, 0.1667, 0.2274], ["Si", 0.5, 0.5, 0.2274], ["Si", 0.6667, 0.8333, 0.2274], ["Si", 0.5, 1.0, 0.2274], ["Si", 0.6667, 0.3333, 0.2274], ["Si", 0.8333, 0.6667, 0.2274], ["Si", 0.8333, 0.1667, 0.2274], ["C", 0.1667, 0.6667, 0.2417], ["C", 0.3333, 0.0, 0.2417], ["C", 0.1667, 0.1667, 0.2417], ["C", 0.3333, 0.5, 0.2417], ["C", 0.5, 0.8333, 0.2417], ["C", 0.5, 0.3333, 0.2417], ["C", 0.6667, 0.6667, 0.2417], ["C", 0.8333, 0.0, 0.2417], ["C", 0.6667, 0.1667, 0.2417], ["C", 0.8333, 0.5, 0.2417], ["C", 0.0, 0.8333, 0.2417], ["C", 0.0, 0.3333, 0.2417], ["H", 0.1667, 0.6667, 0.2658], ["H", 0.3333, 0.0, 0.2658], ["H", 0.1667, 0.1667, 0.2658], ["H", 0.3333, 0.5, 0.2658], ["H", 0.5, 0.8333, 0.2658], ["H", 0.5, 0.3333, 0.2658], ["H", 0.6667, 0.6667, 0.2658], ["H", 0.8333, 0.0, 0.2658], ["H", 0.6667, 0.1667, 0.2658], ["H", 0.8333, 0.5, 0.2658], ["H", 0.0, 0.8333, 0.2658], ["H", 0.0, 0.3333, 0.2658], ["O", 0.4938, 0.1372, 0.7643], ["O", 0.1658, 0.015, 0.9133], ["O", 0.7048, 0.5927, 0.7136], ["Zr", 0.9852, 0.1861, 0.6845], ["O", 0.2101, 0.1763, 0.7763], ["O", 0.8223, 0.7004, 0.6563], ["O", 0.6255, 0.2649, 0.8496], ["O", 0.1534, 0.8263, 0.9605], ["O", 0.4664, 0.3899, 0.759], ["O", 0.0454, 0.8372, 0.8708], ["O", 0.0432, 0.8945, 0.8131], ["Zr", 0.1626, 0.986, 0.6817], ["O", 0.7595, 0.3408, 0.7425], ["O", 0.8479, 0.2408, 0.8519], ["Zr", 0.979, 0.4312, 0.7518], ["O", 0.94, 0.6335, 0.9116], ["Ti", 0.7821, 0.7869, 0.6882], ["Ti", 0.6763, 0.1836, 0.8808], ["O", 0.339, 0.1545, 0.6557], ["O", 0.6611, 0.3911, 0.8017], ["O", 0.9825, 0.8258, 0.7058], ["O", 0.8236, 0.9744, 0.7018], ["Ti", 0.8724, 0.6925, 0.8767], ["O", 0.938, 0.0765, 0.8008], ["Zr", 0.5762, 0.9096, 0.6907], ["Zr", 0.0075, 0.1197, 0.7566], ["O", 0.8623, 0.1761, 0.7455], ["O", 0.7339, 0.6713, 0.8419], ["O", 0.7141, 0.3194, 0.9118], ["Zr", 0.8048, 0.9823, 0.9338], ["O", 0.9719, 0.4832, 0.9628], ["O", 0.6994, 0.6413, 0.7837], ["Ti", 0.6077, 0.5246, 0.8157], ["O", 0.8433, 0.8313, 0.9009], ["O", 0.6622, 0.3353, 0.9649], ["Zr", 0.5176, 0.117, 0.8136], ["O", 0.9133, 0.6089, 0.756], ["O", 0.3663, 0.7863, 0.7047], ["Zr", 0.3372, 0.8157, 0.7488], ["O", 0.7127, 0.1487, 0.7952], ["Ti", 0.1275, 0.823, 0.9193], ["O", 0.118, 0.3533, 0.7663], ["Zr", 0.5059, 0.1724, 0.9372], ["O", 0.6759, 0.8317, 0.9631], ["O", 0.9156, 0.8915, 0.7607], ["O", 0.8511, 0.9662, 0.8509], ["Ti", 0.1616, 0.0858, 0.8166], ["O", 0.4061, 0.9, 0.7974], ["O", 0.1662, 0.8428, 0.6549], ["Zr", 0.3706, 0.5264, 0.9357], ["O", 0.0175, 0.0216, 0.6559], ["O", 0.8399, 0.1682, 0.6552], ["Ti", 0.171, 0.1784, 0.9347], ["O", 0.5002, 0.5041, 0.9635], ["O", 0.9502, 0.438, 0.7972], ["Zr", 0.1968, 0.5636, 0.6891], ["O", 0.3433, 0.0441, 0.7067], ["O", 0.1335, 0.1316, 0.717], ["O", 0.5051, 0.005, 0.6563], ["O", 0.6288, 0.1251, 0.7051], ["Ti", 0.7845, 0.0693, 0.8296], ["Ti", 0.8249, 0.3909, 0.8279], ["Ti", 0.0103, 0.0035, 0.8805], ["O", 0.0335, 0.3673, 0.7079], ["O", 0.0406, 0.5253, 0.6579], ["O", 0.9993, 0.0168, 0.9623], ["O", 0.5894, 0.0116, 0.8474], ["O", 0.5653, 0.9321, 0.7427], ["O", 0.3172, 0.6408, 0.9631], ["O", 0.472, 0.6908, 0.9072], ["Ti", 0.5043, 0.5123, 0.6977], ["O", 0.3649, 0.667, 0.7746], ["Ti", 0.6705, 0.1285, 0.7505], ["O", 0.3061, 0.3285, 0.9141], ["Ti", 0.0065, 0.7979, 0.7454], ["O", 0.3913, 0.7301, 0.8488], ["O", 0.3409, 0.4896, 0.7174], ["Zr", 0.6886, 0.4772, 0.7507], ["O", 0.6566, 0.8684, 0.8077], ["O", 0.8208, 0.1412, 0.962], ["O", 0.3342, 0.1688, 0.962], ["O", 0.1812, 0.3298, 0.9625], ["Ti", 0.8345, 0.4903, 0.9414], ["Ti", 0.521, 0.183, 0.682], ["O", 0.8175, 0.6264, 0.9634], ["O", 0.3414, 0.1227, 0.8222], ["Zr", 0.3467, 0.1686, 0.7425], ["Zr", 0.4646, 0.8508, 0.8869], ["O", 0.156, 0.3302, 0.6572], ["O", 0.6488, 0.3151, 0.6558], ["O", 0.6751, 0.8498, 0.6552], ["O", 0.5001, 0.3179, 0.7087], ["O", 0.8756, 0.537, 0.8528], ["O", 0.4959, 0.4947, 0.6571], ["O", 0.003, 0.127, 0.9098], ["O", 0.2668, 0.8021, 0.9043], ["O", 0.433, 0.5135, 0.8108], ["Zr", 0.8351, 0.8396, 0.8072], ["Zr", 0.3295, 0.4642, 0.768], ["O", 0.6832, 0.0118, 0.9021], ["O", 0.4851, 0.0757, 0.8973], ["O", 0.1494, 0.6207, 0.734], ["O", 0.2, 0.9045, 0.7533], ["O", 0.5002, 0.0219, 0.9624], ["Ti", 0.458, 0.7721, 0.8116], ["O", 0.5858, 0.7178, 0.7012], ["O", 0.3426, 0.6605, 0.6553], ["O", 0.1323, 0.1377, 0.8536]]}, "definitions": "The barrier for holes is the channel's valence edge less the insulator's, and that for electrons is the insulator's conduction edge less the channel's. By our own rule, the glass's valence edge passes over one filled level for every 20 anions, which in oxides usually puts it 0.2 to 0.7 eV under the highest, and with nitrogen can put it further. Its conduction edge passes over up to as many empty levels that are spread over fewer than ten atoms.", "notes_on_the_results": {"known_limit": "Against 12 measured cases on GaN and SiC, ten of this method's conduction edges were within about 0.8 eV, as often high as low. MgO's was about 3 eV too low, and that of an oxide of Al and Ti 1.5 eV too high. So a change in the barrier for electrons between insulators was no better than predicting none. "}, "run_times": ["r²SCAN and HSE06 on the channel's crystal (8 atoms): 8 s on 16 vCPUs (Intel Xeon).", "melt, quench and vibrations of the glass with PET-MAD, 6 runs (102 atoms): 2,194 to 2,391 s each on 4 vCPUs (AMD EPYC).", "r²SCAN relaxation of the glass in the DFT code, 6 runs (102 atoms): 197 to 499 s each on 16 vCPUs (AMD EPYC, Intel Xeon).", "levels of the glass in the DFT code, once with HSE06 and twice with dielectric-dependent PBE0, 6 runs (102 atoms): 235 to 351 s each on 16 vCPUs (AMD EPYC, Intel Xeon).", "melt and quench of the insulator on the channel with PET-MAD, 10 runs (276 atoms): 618 to 2,165 s each on 16 vCPUs (AMD EPYC, Intel Xeon).", "r²SCAN relaxation of the stack in the DFT code, 10 runs (372 atoms): 172 to 647 s each on 16 vCPUs (AMD EPYC, Intel Xeon)."]}